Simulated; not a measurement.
{"step": "BNB* → BN* + B*", "face": "Ru(0001)", "about": "Part of a survey of atoms and small clusters of C, B, Si and P, some with N or O, which a precursor or co-reactant might leave in the thermal atomic layer deposition of Ru on itself. The slab was cut from the crystal at rev-vdW-DF2's lattice (a = 2.711, c = 4.276 Å), and is 6.4 Å thick, with its lowest 50% of atoms held. In rev-vdW-DF2's tests of this slab with Cl, CO and an adatom, a finer k-mesh than the energies' moved an energy of adsorption by up to 0.01 eV (0.5%), a wider cell (where the site was the same) by 0.01 eV (0.6%), and more held layers by 0.07 eV (3.3%), where the percentages are of those energies' mean size.", "method": "Plane-wave PAW DFT in our DFT code. rev-vdW-DF2 made the structures and vibrations, from starts that learned potentials proposed, and r²SCAN+rVV10, optB88-vdW and RPBE are single points on those structures. optB88-vdW is close kin to rev-vdW-DF2, so their agreement shows little, and RPBE has no dispersion, so it binds large fragments too weakly. A star marks what is adsorbed. Each fragment is alone in its cell on a clean face, where a film that grows is crowded and rough. Energies are electronic, with no zero-point energy unless they say so. The slab is Ru64, with its lowest 32 atoms held, in a cell of 1.02 nm² by 22.5 Å, with a dipole correction. Its k-mesh is 2×2 shifted for structures and 3×3 shifted for energies, which are extrapolated from a Gaussian smearing of 0.2 eV. Each energy had a search for lower electronic states. rev-vdW-DF2's also tested for a magnet, and the other methods have spin only where it found one. Wavenumbers are with the slab held still, so by the reduced mass the stretch of a bond to one of its atoms is too low, by up to about half where that atom is much the lighter. Reactants and products are each at their lowest found, and apart, from runs that aren't among those timed here. Atoms count as bonded within 1.22 times the sum of their covalent radii plus 0.1 Å, and hollows of different stacking aren't told apart.", "search": "The learned potential PET-MAD began 18 scans and 40 guesses with the bonds half made, and refined the lowest, which it also tried at 24 other places. Another learned potential climbed from 32 copies of the lowest tops. DFT tried 4 of the lowest paths, and a lower one may exist. Moves between sites and conformers are taken to be faster than the step. One calculator jumped between all these structures, which is the likely cause of any warning on its trajectory's energy.", "known_errors": ["Against 15 barriers of small molecules on Ru, Rh, Ir and NiAl, derived from measurements (three are those of functionals that match molecular beams, one of them RPBE), the mean absolute error was 0.41 eV (46% of the mean size) in rev-vdW-DF2, 0.50 (55%) in r²SCAN+rVV10, 0.35 (39%) in optB88-vdW and 0.16 (18%) in RPBE. On average rev-vdW-DF2 put the 7 from the gas 0.56 eV (77%) too low, the 5 splittings on the surface 0.29 eV (31%) too low and the 3 recombinations 0.28 eV (22%) too high. In rev-vdW-DF2, 29 differences between them of over 0.2 eV (0.87 on average) were 58% off, and 86% had the right sign. So rev-vdW-DF2 missed our pass mark (0.2 eV and 25%, with differences under 50% off and 85% right in sign). RPBE met it. Trends between faces are barely tested. No measured case had a halogen, a precursor or a large ligand, or was on Mo or a silicide.", "No measured case had B, Si, P, a bare cluster or a C–C scission, and the error in an energy of formation grows with each atom.", "A random 162 steps were searched again on PET-MAD alone, about three times as hard and from another seed. In rev-vdW-DF2 its top was over 0.1 eV lower (about 14% of a typical barrier) in 24, and that much higher in 11. Only 10 of the lower ones were converged saddles that lead to the products, and those were at most 0.5 eV lower.", "As a test of the program alone, VASP made r²SCAN+rVV10 single points on the same structures for 1099 steps of smaller fragments without spin. Its barriers differed from our DFT code's by a mean 0.004 eV (0.6% of their mean size), and by at most 0.03."], "outcome": "The top is a saddle that was converged on DFT's forces, with a negative curvature along its mode. DFT relaxations from its two sides gave the structures before and after it. Those could stop at 0.05 eV/Å, so either may be a shelf and no true minimum.", "top_above_the_reactants_eV": {"rev-vdW-DF2": 1.63, "r²SCAN+rVV10": 1.65, "optB88-vdW": 1.61, "RPBE": 1.61, "range": "0.04 eV, 2% of their mean size (0.04 eV without RPBE)"}, "reaction_energy_eV": {"rev-vdW-DF2": 0.62, "r²SCAN+rVV10": 0.53, "optB88-vdW": 0.65, "RPBE": 0.67, "range": "0.14 eV, 23% of their mean size (0.12 eV without RPBE)", "signs": "agree"}, "rates": {"about": "By transition-state theory, at kT/h over the highest in free energy of the top and the two sides, with no tunnelling, diffusion or count of equivalent paths. Where two fragments meet, a constant is per site, and is to be multiplied by both coverages. The adsorbate's atoms vibrate harmonically on a rigid slab, with imaginary modes and those under 50 cm⁻¹ raised to that, which understates the entropy of what is loosely bound.", "°C": [200, 300, 400], "forward": {"rev-vdW-DF2_zero_point_change_to_the_top_eV": -0.04, "rev-vdW-DF2_prefactor_over_the_top_at_300_°C_per_s": "5.5e+12", "log10_rate_constant_per_s": {"rev-vdW-DF2": [-4.3, -1.3, 0.8], "r²SCAN+rVV10": [-4.5, -1.4, 0.7], "optB88-vdW": [-4.0, -1.1, 1.0], "RPBE": [-4.1, -1.1, 1.0], "range": [0.5, 0.3, 0.3], "range_without_RPBE": [0.5, 0.3, 0.3]}}, "backward": {"rev-vdW-DF2_zero_point_change_to_the_top_eV": -0.02, "rev-vdW-DF2_prefactor_over_the_top_at_300_°C_per_s": "9.2e+12", "log10_rate_constant_per_s": {"rev-vdW-DF2": [2.3, 4.2, 5.6], "r²SCAN+rVV10": [1.2, 3.3, 4.7], "optB88-vdW": [2.9, 4.7, 5.9], "RPBE": [3.0, 4.8, 6.0], "range": [1.8, 1.5, 1.3], "range_without_RPBE": [1.7, 1.4, 1.2]}}}, "in_rev-vdW-DF2": {"apart": {"BNB*": "B to 3 Ru (×2); N to 1 Ru", "B*": "B to 3 Ru", "BN*": "B to 3 Ru; N to 3 Ru"}, "along_the_path": {"before": {"eV_against_the_top_on_the_structures_mesh": -1.66, "parting_N2–B3_Å": 1.4, "bonded": "B to 3 Ru (×2); N to 1 Ru"}, "top": {"eV_against_the_top_on_the_structures_mesh": 0.0, "parting_N2–B3_Å": 2.85, "bonded": "B to 3 Ru (×2); N to 1 Ru"}, "after": {"eV_against_the_top_on_the_structures_mesh": -0.92, "parting_N2–B3_Å": 4.15, "bonded": "B to 3 Ru (×2); N to 3 Ru"}}, "at_the_top": {"bonds_to_the_slab_Å": {"B1–Ru(s)": [2.03, 2.23, 2.28], "N2–Ru(s)": [1.97], "B3–Ru(s)": [1.97, 2.03, 2.04]}, "own_bonds_Å": {"B1–N2": 1.36}, "bader_charge_e": -0.4, "bader_charges_e": {"B1": 0.88, "N2": -1.36, "B3": 0.09}, "work_function_eV": {"clean": 5.3, "with_it": 5.61}, "d_band_centre_of_the_bonded_atoms_when_clean_eV": -1.46, "largest_move_of_a_slab_atom_Å": 0.14, "wavenumbers_cm-1": "132i 230 269 391 418 470 498 563 1300", "structure_Å": "B1 0.00 0.00 1.52; N2 -1.29 -0.08 1.95; B3 -1.64 2.64 1.20; Ru(s) -1.66 -0.63 0.10; Ru(s) 1.23 -0.63 0.03; Ru(s) -0.17 1.74 0.12; Ru(s) -3.05 1.71 0.05; Ru(s) -1.58 4.23 0.04"}}, "run_times": ["a search for a fragment's poses with the learned potential PET-MAD (67 atoms): 281 s on 16 vCPUs (AMD EPYC).", "a search for a step's saddles with the learned potential PET-MAD (67 atoms): 722 s on 16 vCPUs (Intel Xeon).", "rev-vdW-DF2 search for a saddle and its ends in our DFT code, with the learned potential PET-MAD choosing the steps, 2 runs (67 atoms): 417 to 3,241 s each on 16 vCPUs (AMD EPYC, Intel Xeon).", "rev-vdW-DF2 relaxation of a slab in our DFT code (64 atoms): 29 s on 16 vCPUs (AMD EPYC).", "rev-vdW-DF2 single point on a slab in our DFT code, with a search for lower electronic states, 3 runs (64 to 67 atoms): 16 to 310 s each on 16 vCPUs (AMD EPYC).", "r²SCAN+rVV10 single point on a slab in our DFT code, with a search for lower electronic states, 2 runs (64 to 67 atoms): 129 to 130 s each on 16 vCPUs (AMD EPYC).", "optB88-vdW single point on a slab in our DFT code, with a search for lower electronic states, 2 runs (64 to 67 atoms): 32 to 46 s each on 16 vCPUs (AMD EPYC).", "RPBE single point on a slab in our DFT code, with a search for lower electronic states, 2 runs (64 to 67 atoms): 24 to 37 s each on 16 vCPUs (AMD EPYC).", "searches for saddles and their ends with a learned potential, and not DFT (67 atoms): 13 s on one shared H100.", "rev-vdW-DF2 force constants of an adsorbate by finite differences in our DFT code (67 atoms): 247 s on 16 vCPUs (AMD EPYC)."]}